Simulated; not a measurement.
{"formula": "Mn2Au5", "space_group": "C2/m", "property": "surface energy and work function", "of": {"face": "(0 0 1)", "terminations": ["Au, with Au at 0.95 Å, Mn at 1.84 Å, Au at 2.78 Å, Au at 3.70 Å and Mn at 4.64 Å beneath it as cut", "Au, with Mn at 0.89 Å beneath it as cut"]}, "method": {"name": "r²SCAN on a slab", "program": "dft", "known_error": "In our r²SCAN tests on four faces of Fe and Ni, work functions were 0.25 to 1.0 eV too low, and Fe's mean surface energy matched measurement; other magnets' are untested."}, "notes": ["The slab was started in the crystal's magnetic order, and no other was tried at the face.", "The surface stress is rough: in our test on one face of a metal, it went from 0.8 to 1.9 N/m with the mesh and the thickness.", "The moments are sizes, for each element's outermost atoms, however deep those lie. Each is within a sphere whose radius is about 0.4 of its atom's shortest bond, so a change in that bond at the face changes the value by that alone.", "The cut breaks 33.0 Au–Au (2.87 to 2.93 Å) and 22.0 Mn–Au (2.85 to 2.93 Å) bonds per nm², for the two new faces together.", "The slab's two sides differ, so its energy and stress are their means, and any pair of numbers is in the order of the terminations.", "The slab is bare and stoichiometric. A learned potential (PET-OMat) chose its cut and starting positions, from which r²SCAN relaxed it, with its middle held. A reconstruction may have been missed, and no other thickness was tried.", "The values leave out spin–orbit coupling.", "The remaining notes are on the crystal's structure and ground state.", "r²SCAN can give a metal moments that are too large, or that the real one lacks, and can choose the wrong order."], "values": {"mean_surface_energy_J_per_m2": 1.34, "work_function_eV": [4.91, 4.66], "mean_tensile_surface_stress_averaged_over_directions_N_per_m": 1.7, "outer_atoms_move_out_from_slab_middle_A": [{"Au": -0.14}, {"Au": -0.08}], "moment_within_spheres_of_topmost_atoms_μB": [{"Mn": 4.26}, {"Mn": 4.36}], "their_moment_within_spheres_in_the_crystal_μB": [{"Mn": 4.28}, {"Mn": 4.28}]}, "structure": {"cell": {"a": 9.296, "b": 3.918, "c": 6.54, "beta": 97.92}, "sites": [["Mn", "4i", 0.4246, 0, 0.2836], ["Au", "2a", 0, 0, 0], ["Au", "4i", 0.1359, 0, 0.429], ["Au", "4i", 0.2842, 0, 0.8541]], "relaxed_in": "r²SCAN", "starting_structure": "a measured one from the Crystallography Open Database", "slab": {"atoms": 14, "thickness_A": 13.0, "surface_cell": {"a": 3.92, "b": 5.04, "gamma": 112.9}}}, "ground_state": {"method": "r²SCAN", "program": "dft", "energy_above_hull_meV_per_atom": 7, "magnetic_order": "antiferromagnetic"}, "notes_on_the_results": {"notes": ["Another cut of this face gives 1.32 J/m²."]}, "run_times": {"this_property": ["The learned potential PET-OMat, first guess at the structure, which DFT may not use (7 atoms): 9 s on 4 vCPUs (Intel Xeon).", "The learned potential PET-OMat, screening and relaxations of candidate slabs, 3 runs (at most 96 atoms): from 34 s (1 face) to 1.7 min (17 faces) on 16 vCPUs, summing to 2.9 min.", "r²SCAN relaxation in a fixed cell, 4 runs (spin-polarised, cell with vacuum, 4 steps): from 40 s (14 atoms, 100 k-points) to 2.2 min (21 atoms, 60 k-points) on 16 vCPUs, summing to 7.0 min.", "r²SCAN single point, 8 runs (spin-polarised): from 38 s (14 atoms, 196 k-points, cell with vacuum) to 3.6 min (28 atoms, 88 k-points, cell with vacuum) on 16 vCPUs, summing to 15 min.", "Together these used 6.6 vCPU-hours.", "These runs were for 4 cuts of its faces together."]}}